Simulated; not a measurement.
{"formula": "ZnSc4Se3", "space_group": "Cmmm", "property": "plasma frequency and Fermi velocity", "method": {"name": "r²SCAN", "program": "The DFT code and BoltzTraP2 26.3.1", "known_error": "In our tests on 28 metals, its plasma frequencies missed the measured ones by 13% in the median and were mostly too high, most of all in the magnets Fe and FeSn, at 1.7 and 2.6 times the measured."}, "notes": ["BoltzTraP2 interpolated the bands from 1391 irreducible k-points. The sums over the Fermi surface are at 300 K, without spin–orbit coupling. The plasma frequency is Drude's, unscreened. All electrons are taken to have one mean free path λ, which isn't calculated. Correlations that make electrons heavier are left out."], "structure": {"cell": {"a": 7.914, "b": 10.969, "c": 3.767}, "sites": [["Zn", "2a", 0, 0, 0], ["Sc", "4h", 0.2442, 0, 0.5], ["Sc", "4i", 0, 0.2416, 0], ["Se", "2b", 0.5, 0, 0], ["Se", "4f", 0.25, 0.25, 0.5]], "relaxed_in": "r²SCAN", "starting_structure": "a calculated one from the Alexandria database"}, "values": {"plasma_frequency_eV": 2.78, "rms_fermi_velocity_1e5_m_per_s": 4.34, "resistivity_times_mean_free_path_1e-16_ohm_m2": 28.8, "lowest_plasma_frequency_eV": 2.46, "highest_plasma_frequency_eV": 2.96, "resistivity_times_mean_free_path_along_best_axis_1e-16_ohm_m2": 26.5, "resistivity_times_mean_free_path_along_worst_axis_1e-16_ohm_m2": 33.8}, "ground_state": {"method": "r²SCAN", "program": "dft", "energy_above_hull_meV_per_atom": 45, "magnetic_order": "none"}, "notes_on_the_results": {"notes": ["The plasma frequency is 2.96 eV along a, 2.88 along b and 2.46 along c, with a root mean square of 2.78. On their own k-mesh, these sums have 0.32 states per eV and atom at the Fermi level.", "The resistivity times λ is 26.5 × 10⁻¹⁶ Ω m² along a, 27.2 along b and 33.8 along c, with a harmonic mean of 28.8."]}, "run_times": {"this_property": ["r²SCAN single point with band energies (8 atoms, 288 k-points, bands at 80 k-points): 17 s on 4 vCPUs (AMD EPYC).", "r²SCAN single point with band energies, 6 runs (8 atoms, 288 k-points): from 8 s (bands at 210 k-points) to 26 s (bands at 1,391 k-points) on 16 vCPUs (AMD EPYC), summing to 74 s.", "BoltzTraP2, band interpolation and Boltzmann transport, 4 runs (8 atoms, 5 bands): from 3 s (80 irreducible k-points) to 9 s (1,391 irreducible k-points) on 4 vCPUs (Intel Xeon), summing to 18 s.", "Together these used 22 vCPU-minutes."]}}